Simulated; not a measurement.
{"material": "amorphous Al₃₉La₃₇Mg₂₄ oxide", "nominal_atomic_percent": {"Al": 16.39, "La": 15.55, "Mg": 10.08, "O": 57.98}, "how_its_cells_were_made": "The learned potential PET-MAD-S 1.6 cooled 6 melts of about 100 atoms (starting temperature 3500 to 3800 K) at 77 to 84 K/ps, with its pressure corrected to DFT's, to 45% of their starting temperature, and then to 300 K in a few ps. VASP, in r²SCAN+rVV10 without spin, then relaxed each glass's atoms and volume at 0 K. Springs kept the hot anions from pairing. So fast a quench leaves more disorder than a real glass has, and the composition may really crystallise or unmix.", "cell": "Number 6 of 6. One cell's values scatter about the glass's.", "atoms_in_the_cell": {"Al": 16, "La": 16, "Mg": 10, "O": 58}, "structure": {"method": "A learned potential's quench, last relaxed in r²SCAN+rVV10 by our DFT code.", "cubic_cell_side_angstrom": 11.113, "positions_angstrom": {"Al": [[6.8, 11.0, 5.43], [2.06, 8.81, 3.98], [4.09, 0.0, 4.49], [8.1, 7.5, 6.29], [7.43, 4.77, 7.41], [0.24, 4.63, 9.3], [0.6, 0.22, 7.85], [0.41, 1.76, 2.01], [7.94, 2.77, 0.54], [6.4, 4.92, 10.26], [10.33, 5.25, 6.54], [1.09, 9.91, 9.91], [3.44, 0.63, 7.12], [10.58, 1.9, 10.39], [8.38, 9.28, 3.78], [5.58, 1.78, 0.16]], "La": [[3.51, 6.71, 2.26], [9.36, 7.22, 9.84], [2.61, 3.85, 0.46], [1.48, 7.65, 6.86], [4.03, 6.92, 9.54], [4.74, 2.98, 3.64], [3.47, 3.78, 7.68], [6.34, 8.86, 0.3], [6.57, 1.82, 8.13], [4.92, 6.11, 5.47], [8.56, 3.2, 4.55], [2.9, 10.96, 1.47], [10.65, 7.12, 3.51], [10.99, 11.03, 4.49], [7.47, 5.9, 2.45], [1.11, 3.95, 4.21]], "Mg": [[0.83, 7.02, 0.67], [5.45, 8.89, 3.37], [8.8, 10.38, 7.29], [8.19, 0.05, 10.28], [5.52, 9.19, 7.29], [9.76, 2.27, 7.51], [4.32, 10.62, 9.38], [10.24, 9.5, 1.1], [6.61, 0.52, 2.74], [10.31, 4.81, 1.33]], "O": [[5.75, 4.4, 7.06], [4.7, 4.74, 9.74], [8.96, 8.39, 7.54], [10.56, 3.57, 6.09], [0.92, 9.62, 8.16], [9.07, 1.51, 0.13], [9.58, 4.9, 3.35], [6.72, 10.79, 7.14], [8.09, 3.17, 7.01], [6.69, 2.02, 1.57], [7.61, 5.37, 9.05], [5.4, 10.0, 4.95], [0.66, 8.86, 5.05], [6.92, 1.36, 4.5], [0.36, 6.05, 5.48], [4.18, 4.51, 2.05], [3.33, 6.35, 7.42], [9.71, 7.1, 1.36], [3.76, 10.07, 7.43], [5.64, 7.01, 3.36], [8.62, 0.82, 8.6], [2.0, 2.3, 2.63], [3.9, 1.83, 0.4], [3.15, 7.65, 4.67], [8.42, 4.35, 0.87], [10.38, 0.45, 6.74], [3.28, 4.22, 5.15], [1.91, 4.18, 9.27], [5.39, 8.87, 9.33], [10.95, 5.59, 10.71], [6.12, 0.26, 10.5], [6.34, 6.42, 0.16], [2.66, 6.48, 0.14], [10.45, 3.11, 9.13], [0.22, 2.82, 0.61], [4.68, 0.6, 2.95], [8.38, 7.68, 4.5], [2.52, 10.49, 4.02], [8.59, 9.39, 10.93], [4.42, 9.01, 1.7], [6.37, 7.57, 6.58], [6.62, 3.05, 10.41], [6.62, 4.38, 4.03], [7.1, 9.73, 2.67], [10.88, 5.85, 8.1], [10.49, 2.0, 3.44], [0.22, 8.65, 10.74], [2.74, 10.11, 10.4], [1.05, 5.37, 2.28], [0.3, 0.47, 9.65], [0.47, 0.07, 1.56], [1.82, 1.22, 7.15], [9.9, 9.54, 3.03], [1.5, 8.24, 2.41], [4.28, 1.45, 8.45], [4.13, 1.29, 5.64], [8.43, 10.33, 5.18], [8.59, 5.75, 6.42]]}}, "density": {"method": "The volume that VASP's r²SCAN+rVV10 gave after the learned potential's quench.", "known_error": "It was 4% from the measured density (root mean square) in 45 oxide glasses and dense films.", "g_per_cm3": 4.63}, "thermal_conductivity": {"method": "Calculated by the harmonic theory of Allen and Feldman, in r²SCAN+rVV10 without spin, by our plane-wave PAW DFT code. That relaxed the cell's atoms again at its volume, to 0.003 eV/Å, and found its force constants by perturbation theory, at 500 eV and Γ. They were interpolated to 4×4×4 wavevectors, with the long-ranged forces of the Born charges. A mode's diffusivity sums its couplings to the others by the heat flux, and we gave that sum's delta function a Gaussian's standard deviation of 1.1 meV, which is four spacings of the lower half of the modes. The modes have Bose–Einstein statistics, and the structure is frozen at every temperature. Anharmonicity, the long free paths of sound waves, any electrons' heat and a film's interfaces are left out.", "known_error": "It usually reads low, and it failed its check on films. For about 55 bulk oxide glasses at room temperature, it gave a median 0.8 of the measured value, and 0.65 to 1.1 for eight in ten. About a quarter of those were measured as diffusivities, which we multiplied by our own heat capacities. For 19 oxide and nitride films the median was 0.8 too, but that range was 0.5 to 1.6, and it predicted the changes between one laboratory's films no better than assuming none. In–Zn and In–Ga–Zn oxides read 0.45 to 0.75, and no oxide of Hf or Zr could be checked. Other temperatures are nearly unchecked, and the cold values can be much lower still, as Si₃N₄'s was at 100 K.", "at_300_k_w_per_m_k": 0.847, "along_x_y_and_z_at_300_k_w_per_m_k": [0.866, 0.832, 0.845], "by_temperature_w_per_m_k": {"100 K": 0.406, "150 K": 0.581, "200 K": 0.704, "250 K": 0.788, "300 K": 0.847, "400 K": 0.92, "500 K": 0.96, "600 K": 0.984}}, "dielectric_response": {"method": "Perturbation theory in r²SCAN+rVV10 by our DFT code, on a shifted 2×2×2 mesh, with the ions' part from the harmonic modes at Γ. One soft mode can dominate that part in a cell.", "known_error": "These weren't themselves checked against measurements. In 356 oxide cells both constants were a median 2% above those of a method in VASP, whose static constant erred by about 25% against measured oxides. That one was 1.6 to 1.8 times too high for five of nine films with much La or Zr, and only 0.4 to 0.6 of the four highest measured constants, those of Nb₂O₅, SrTa₂O₆, LaLuO₃ and a bismuth borate.", "electronic_dielectric_constant": 3.46, "static_dielectric_constant": 18.4, "mean_born_charges_e": {"Al": 2.59, "La": 3.94, "Mg": 2.03, "O": -2.15}}, "run_times": ["r²SCAN+rVV10 relaxation, perturbation theory with a field and Allen–Feldman sums in our DFT code (100 atoms): 553 s on 16 vCPUs (AMD EPYC)."]}